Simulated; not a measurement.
{"formula": "Zn3P2S8", "space_group": "P-4n2", "property": "vacancy", "of": {"defect": "P vacancy", "ends_as": "S on P's site beside a vacancy of S", "charge": 0}, "method": {"name": "r²SCAN supercell, relaxed in a fixed cell", "program": "dft", "known_error": "In 25 pure metals the vacancy's energy was 0.3 eV from the measured one on average and up to 1.1 eV off, and five vacancies other than O's in compounds with a gap were 0.2 to 1.1 eV too low; no alloy or metallic compound was checked, and of magnetic compounds only two oxides, whose O vacancies were 0.3 and 0.9 eV too high."}, "notes": ["It is in a supercell of 78 atoms that repeats every 11.1 Å.", "In the compound the chemical potential of P is at most its element's, and wherever it is lower, the vacancy costs less by as much.", "Only the neutral defect was calculated, though in a crystal with a gap a charged one may cost less.", "The remaining notes are on the crystal's structure and ground state.", "The gap in r²SCAN is typically 20 to 30% too narrow, by our tests."], "values": {"formation_energy_with_its_atom_put_in_its_element_eV": 3.29, "the_same_with_no_atom_moved_eV": 7.18, "element_as": "black P (space group Cmce; measured enthalpies usually start from red P or else from white P, which lies higher)", "change_of_net_moment_muB": 1.0}, "structure": {"cell": {"a": 7.833, "c": 9.096}, "sites": [["Zn", "2a", 0, 0, 0], ["Zn", "4h", 0, 0.5, 0.0154], ["P", "4f", 0.2423, 0.2577, 0.25], ["S", "8i", 0.0235, 0.7485, 0.8622], ["S", "8i", 0.0312, 0.237, 0.3749]], "relaxed_in": "r²SCAN", "starting_structure": "a measured one from the Crystallography Open Database"}, "ground_state": {"method": "r²SCAN", "program": "dft", "energy_above_hull_meV_per_atom": 0, "magnetic_order": "none"}, "notes_on_the_results": {"notes": ["Relaxing moves the nearest atoms: 4 S by between 1.54 Å inwards and 0.16 Å outwards. One S atom moves into the empty site and leaves its own, so the defect is an antisite beside a vacancy of S. The distances that shorten by 0.4 Å or more, to under 3.6 Å, are 1 S–S from 3.43 to 2.01 Å, 1 S–S from 3.23 to 2.10 Å, 1 S–S from 3.49 to 2.71 Å, 2 S–Zn from 3.91 to 3.23 Å, 1 P–Zn from 3.74 to 3.25 Å and 1 S–Zn from 3.89 to 3.34 Å.", "The crystal's gap in r²SCAN is 2.72 eV, and the vacancy leaves 1.0 electrons in it, about 0.6 eV above the valence band, and 1.0 empty states in it, about 1.7 eV above the valence band.", "A learned potential (PET-OMat) gave DFT its first guess. It also pushed the atoms around this vacancy to look for other minima, and the lowest that it reached in that way led DFT to the form that counts. Such a search can miss a still lower one. Eight further starting structures for DFT had a new bond or two between the vacancy's anions, or one anion moved into the empty site. Those gave no clearly lower form. Also relaxed: the same site from its first guess, 0.02 eV higher (its largest move is S's 0.87 Å, its shortest new contact is S–S at 2.07 Å and its highest filled level lies about 0.4 eV above the valence band); the same site from a starting structure with an anion in the empty site, 0.05 eV higher (its largest move is S's 1.73 Å, its shortest new contact is S–S at 2.02 Å and its highest filled level lies about 0.7 eV above the valence band); the same site from a starting structure with bonded anions, 0.20 eV higher (its largest move is S's 1.23 Å and its shortest new contact is S–S at 2.07 Å); the same site from a starting structure with an anion in the empty site, 0.59 eV higher; the same site from the undistorted crystal, 0.84 eV higher; the same site from a starting structure with bonded anions, 1.05 eV higher; the same site from a starting structure with bonded anions, 1.48 eV higher."]}, "run_times": {"this_property": ["The learned potential PET-OMat, relaxations of a supercell with a vacancy (77 atoms, 1 defect position): 50 s on 16 vCPUs (AMD EPYC).", "r²SCAN relaxation in a fixed cell, 23 runs (4 k-points): from 23 s (77 atoms, spin-polarised, 5 steps) to 78 s (77 atoms, spin-polarised, 8 steps) on 16 vCPUs, summing to 16 min.", "r²SCAN single point, 26 runs (77 atoms, spin-polarised): from 15 s (4 k-points) to 85 s (15 k-points) on 16 vCPUs (AMD EPYC), summing to 14 min.", "r²SCAN single point, 2 runs (26 atoms): 14 s (12 k-points) and 37 s (45 k-points) on 4 vCPUs (AMD EPYC).", "Together these used 8.2 vCPU-hours.", "Its runs, timed or not, include those on the perfect crystal, but not any shared ones behind its element's energy."]}}